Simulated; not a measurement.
{"formula": "LaY2Ir", "space_group": "Pnma", "property": "plasma frequency and Fermi velocity", "method": {"name": "r²SCAN", "program": "The DFT code and BoltzTraP2 26.3.1", "known_error": "In our tests on 28 metals, its plasma frequencies missed the measured ones by 13% in the median and were mostly too high, most of all in the magnets Fe and FeSn, at 1.7 and 2.6 times the measured."}, "notes": ["BoltzTraP2 interpolated the bands from 1400 irreducible k-points. The sums over the Fermi surface are at 300 K, without spin–orbit coupling. The plasma frequency is Drude's, unscreened. All electrons are taken to have one mean free path λ, which isn't calculated. Correlations that make electrons heavier are left out.", "These are the figures of the magnetic order that is given, and can change much with that order."], "caution": "The crystal's structure or ground state is in some doubt; see the notes after the results.", "values": {"plasma_frequency_eV": 1.8, "rms_fermi_velocity_1e5_m_per_s": 2.1, "resistivity_times_mean_free_path_1e-16_ohm_m2": 33.6, "lowest_plasma_frequency_eV": 1.65, "highest_plasma_frequency_eV": 1.91, "resistivity_times_mean_free_path_along_best_axis_1e-16_ohm_m2": 29.9, "resistivity_times_mean_free_path_along_worst_axis_1e-16_ohm_m2": 40.2, "spin_polarisation_of_current_percent": 14}, "structure": {"cell": {"a": 7.296, "b": 9.585, "c": 6.578}, "sites": [["La", "4c", 0.0475, 0.25, 0.136], ["Y", "8d", 0.1671, 0.0667, 0.6726], ["Ir", "4c", 0.3769, 0.25, 0.9421]], "relaxed_in": "r²SCAN", "starting_structure": "a calculated one from the Alexandria database"}, "ground_state": {"method": "r²SCAN", "program": "dft", "energy_above_hull_meV_per_atom": 13, "magnetic_order": "ferromagnetic", "kind_of_order_is_decided_in_this_method": false}, "notes_on_the_results": {"notes": ["The plasma frequency is 1.91 eV along a, 1.84 along b and 1.65 along c, with a root mean square of 1.80.", "The resistivity times λ is 29.9 × 10⁻¹⁶ Ω m² along a, 32.3 along b and 40.2 along c, with a harmonic mean of 33.6.", "The mean plasma frequency is 1.36 eV for the majority spin and 1.18 eV for the minority spin, which add in squares. In these sums the two spins have 0.45 and 0.36 states per eV and atom, with root-mean-square velocities of 2.13 and 2.07 × 10⁵ m/s. With one relaxation time, the current's spin polarisation is 14%, in favour of the majority spin.", "The remaining notes are on the crystal's structure and ground state.", "The magnetic order is undecided, since the lowest states are too close to rank with confidence. DFT often gives a metal weak moments that the real one lacks, so this one's may not be real."]}, "run_times": {"this_property": ["r²SCAN single point with band energies, 12 runs (16 atoms, 200 k-points, spin-polarised): from 80 s (bands at 42 k-points) to 2.6 min (bands at 467 k-points) on 16 vCPUs (AMD EPYC), summing to 25 min.", "BoltzTraP2, band interpolation and Boltzmann transport, 5 runs (16 atoms): from 4 s (24 bands, 42 irreducible k-points) to 17 s (26 bands, 1,400 irreducible k-points) on 4 vCPUs (AMD EPYC), summing to 35 s.", "Together these used 6.6 vCPU-hours."]}}